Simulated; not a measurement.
{"formula": "Pt4Cu5Al", "space_group": "P-1", "property": "plasma frequency and Fermi velocity", "method": {"name": "r²SCAN", "program": "The DFT code and BoltzTraP2 26.3.1", "known_error": "In our tests on 28 metals, its plasma frequencies missed the measured ones by 13% in the median and were mostly too high, most of all in the magnets Fe and FeSn, at 1.7 and 2.6 times the measured."}, "notes": ["BoltzTraP2 interpolated the bands from 12877 irreducible k-points. The sums over the Fermi surface are at 300 K, without spin–orbit coupling. The plasma frequency is Drude's, unscreened. All electrons are taken to have one mean free path λ, which isn't calculated. Correlations that make electrons heavier are left out."], "values": {"plasma_frequency_eV": 5.71, "rms_fermi_velocity_1e5_m_per_s": 6.95, "resistivity_times_mean_free_path_1e-16_ohm_m2": 11.3, "lowest_plasma_frequency_eV": 5.2, "highest_plasma_frequency_eV": 6.38, "resistivity_times_mean_free_path_along_best_axis_1e-16_ohm_m2": 9.57, "resistivity_times_mean_free_path_along_worst_axis_1e-16_ohm_m2": 13.0}, "structure": {"cell": {"a": 4.427, "b": 5.271, "c": 6.134, "alpha": 76.04, "beta": 74.06, "gamma": 78.96}, "sites": [["Pt", "2i", 0.1849, 0.7947, 0.6114], ["Pt", "2i", 0.386, 0.6032, 0.1983], ["Cu", "1a", 0, 0, 0], ["Cu", "2i", 0.2117, 0.2881, 0.601], ["Cu", "2i", 0.4108, 0.0909, 0.1976], ["Al", "1c", 0, 0.5, 0]], "relaxed_in": "r²SCAN", "starting_structure": "a calculated one from the Alexandria database"}, "ground_state": {"method": "r²SCAN", "program": "dft", "energy_above_hull_meV_per_atom": 29, "magnetic_order": "none"}, "notes_on_the_results": {"notes": ["The plasma frequency is 6.38 eV at 13° from [110], 5.46 at 14° from [1−11] and 5.20 at 16° from [1−1−1], with a root mean square of 5.71. On their own k-mesh, these sums have 0.34 states per eV and atom at the Fermi level.", "The resistivity times λ is 9.57 × 10⁻¹⁶ Ω m² at 12° from [110], 11.8 at 20° from [1−11] and 13.0 at 22° from [10−1], with a harmonic mean of 11.3."]}, "run_times": {"this_property": ["r²SCAN single point with band energies, 30 runs (10 atoms, 378 k-points): from 18 s to 30 s (both of those: bands at 920 k-points) on 16 vCPUs (AMD EPYC), summing to 12 min.", "BoltzTraP2, band interpolation and Boltzmann transport, 3 runs (10 atoms, 6 bands): from 11 s (309 irreducible k-points) to 28 s (2,146 irreducible k-points) on 4 vCPUs (AMD EPYC), summing to 52 s.", "BoltzTraP2, band interpolation and Boltzmann transport, 2 runs (10 atoms, 6 bands): 80 s (5,942 irreducible k-points) and 4.3 min (12,877 irreducible k-points) on 32 vCPUs.", "Together these used 6.3 vCPU-hours."]}}